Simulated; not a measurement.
{"formula": "Zr2Si0.25Ni0.75", "space_group": "I4/mcm", "property": "random alloy", "of": {"alloy": "Zr2Si1-xNix", "x": 0.75}, "method": {"name": "r²SCAN on a special quasirandom cell of 60 atoms, at 0 K and without the entropy of mixing", "program": "The DFT code, and icet 4.0 for the arrangement", "known_error": "We have no test on such alloys, and in our tests on eight alloys of two metals, the mixing energy missed the measured or fitted one by 17 meV per atom on average, and by 48 in Cu–Au."}, "notes": ["The distances are means over each shared site's 10 nearest atoms.", "The formation energy is relative to ω-Zr (lower in r²SCAN than its usual form), ferromagnetic fcc Ni and diamond Si."], "caution": "Some of these results are doubtful; see the notes after them.", "structure": {"cell": {"a": 6.546, "c": 5.214}, "sites": [["Zr", "8h", 0.1613, 0.6613, 0], [{"Si": 0.25, "Ni": 0.75}, "4a", 0, 0, 0.25]], "relaxed_in": "r²SCAN", "starting_structure": "one between the relaxed Zr2Si and Zr2Ni, both begun in the structure of Zr2Si, which is a measured one from the Crystallography Open Database"}, "values": {"mixing_energy_meV_per_atom": 33.1, "interaction_parameter_eV_per_shared_site": 0.53, "formation_energy_eV_per_atom": -0.402, "net_spin_moment_μB_per_atom": 0.0, "density_g_per_cm3": 6.94, "volume_Å3_per_atom": 18.62, "volume_above_vegards_law_percent": 0.2, "mean_nearest_neighbour_distances_Å": {"Zr–Si": 2.8, "Zr–Ni": 2.77, "Si–Si": 2.77, "Si–Ni": 2.62, "Ni–Ni": 2.58}}, "ground_state": {"method": "r²SCAN", "program": "dft", "energy_above_hull_meV_per_atom": 33}, "notes_on_the_results": {"notes": ["The mixing energy takes the end members on the cell's own k-points, and would be 33.2 meV per atom with them on their usual meshes. In our tests on small cells of metals, the k-points left errors of up to 4 meV per atom in the mixing energy.", "Neither end member was found to have moments, and the cell was started with parallel spins on Ni. Another cell, which was started without spin, gave a mixing energy of 33.1 meV per atom, at x = 0.75. No other start was tried, so a lower state may exist.", "The cell ended with next to no moment.", "The structure is the supercell's average, in Zr2Si's symmetry, and the atoms lie up to 0.08 Å from its sites. A learned potential took the relaxation's first steps, and DFT finished it."]}, "run_times": {"this_property": ["r²SCAN single point, 6 runs (6 atoms): from 5 s (96 k-points, spin-polarised) to 32 s (1,000 k-points) on 4 vCPUs, summing to 1.8 min.", "r²SCAN relaxation (6 atoms, 7×7×7 k-mesh, 5 steps): 6 s on 4 vCPUs (AMD EPYC).", "r²SCAN relaxation (6 atoms, 768 k-points, 4 steps): 5 s on 16 vCPUs (AMD EPYC).", "r²SCAN single point with band energies (6 atoms, 360 k-points, bands at 216 k-points): 8 s on 4 vCPUs (Intel Xeon).", "The learned potential PET-OMat, first guess at the structure, which DFT may not use (6 atoms): 12 s on 4 vCPUs (AMD EPYC).", "r²SCAN single point, 18 runs: from 7 s (6 atoms, 7×7×7 k-mesh, light settings) to 48 s (6 atoms, 1,000 k-points) on 4 vCPUs (AMD EPYC), summing to 5.2 min.", "r²SCAN single point, 2 runs (60 atoms, 100 k-points): 4.0 to 5.2 min each on 16 vCPUs (AMD EPYC).", "r²SCAN relaxation (6 atoms, 7×7×7 k-mesh, 6 steps): 13 s on 4 vCPUs (AMD EPYC).", "r²SCAN relaxation, 3 runs (60 atoms, 48 k-points, 5 steps): from 4.2 min to 12 min (spin-polarised) on 16 vCPUs (AMD EPYC), summing to 27 min.", "r²SCAN single point with band energies (6 atoms, 8×8×8 k-mesh, bands at 216 k-points): 12 s on 4 vCPUs (AMD EPYC).", "The learned potential PET-OMat, relaxations of the shaken end members, with the choice of their supercell (60 atoms): 25 s on 4 vCPUs (AMD EPYC).", "icet and the learned potential PET-OMat, search for a special quasirandom structure, and its relaxation to start DFT from (60 atoms): 75 s on 4 vCPUs (AMD EPYC).", "Together these used 10 vCPU-hours.", "Its runs, timed or not, include those on its pure end members."]}}